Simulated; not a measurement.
{"formula": "CaNiGe2O6", "space_group": "C2/c", "property": "relaxed structure and formation energy", "method": {"name": "r²SCAN+U (U = 2.4 eV on Ni)", "program": "dft", "known_error": "On oxides and halides with a U in our tests, it missed measured formation enthalpies by 0.03 eV per atom and volumes by 1% on average. Its competing phases and elements may have used one too. Put on one zero, their energies agreed within 0.13 meV per atom in nine of ten, but about one magnetic run in fifty ended in another state."}, "notes": ["A learned potential took the relaxation's first steps, and DFT finished it. No distortion of lower symmetry was looked for, except any that an order of spins or orbitals brings, so the crystal may be unstable against one.", "The hull is built from a list of measured and predicted phases of these elements, in the same method. Most of those were relaxed by a learned potential and then loosely by DFT, which in a few left the potential's cell as it was.", "The energies of the metals with a U, and of O₂, F₂ and Cl₂, each have a shift that is fitted to measured formation enthalpies.", "A label such as O1 counts that element's sites, in the structure's order.", "The formation energy is relative to fcc Ca, Ni's fitted energy, diamond Ge and O₂'s fitted energy.", "The relaxed crystal is itself among the listed phases, one from the Materials Project.", "Its gap is called direct or indirect in the zone of the magnetic cell, which is twice as large as the crystal's primitive cell and folds its bands.", "In our tests on oxides of divalent Mn or Ni, the gap in r²SCAN with a U was mostly too narrow, by up to 1.8 eV.", "r²SCAN+U can choose the wrong magnetic order, or give one to a crystal that really has none."], "values": {"formation_energy_eV_per_atom": -2.157, "energy_above_hull_meV_per_atom": 6, "band_gap_eV": 3.31, "gap_is_direct": true, "least_direct_gap_eV": 3.31, "density_g_per_cm3": 4.79, "volume_Å3_per_atom": 11.78, "magnetic_order": "antiferromagnetic", "kind_of_order_is_decided_in_this_method": true, "net_moment_μB_per_formula_unit": 0.0, "dimensions_of_bonding": 3, "is_polar": false, "nearest_neighbours_Å": {"Ge–O": 1.72, "Ni–O": 2.07, "Ca–O": 2.36}, "neighbours": {"Ca": "8 O (4 at 2.36, 2 at 2.60 and 2 at 2.67 Å)", "Ni": "6 O (4 at 2.07 and 2 at 2.12 Å) [NiO₆ octahedron, angles 83 to 101°]", "Ge": "4 O at 1.72 to 1.81 Å [GeO₄ tetrahedron, angles 100 to 119°]", "O1": "1 Ge at 1.73 Å, 2 Ni at 2.07 and 2.12 Å and 1 Ca at 2.36 Å", "O2": "1 Ge at 1.72 Å, 1 Ni at 2.07 Å (Ge–O–Ni 137°) and 1 Ca at 2.36 Å", "O3": "2 Ge at 1.79 and 1.81 Å (128° apart) and 2 Ca at 2.60 and 2.67 Å"}, "shortest_distances_of_other_pairs_Å": {"Ni–Ni": 3.13, "Ca–Ge": 3.22, "Ge–Ge": 3.23, "Ni–Ge": 3.31, "Ca–Ni": 3.32}, "lowest_mixture_of_other_formulas": [{"formula": "CaGe2O5", "space_group": "Pbam", "share_of_atoms": 0.4, "formation_energy_eV_per_atom": -2.377, "structure_is_from": "the Materials Project"}, {"formula": "Ni2GeO4", "space_group": "Fd-3m", "share_of_atoms": 0.35, "formation_energy_eV_per_atom": -1.587, "structure_is_from": "the Materials Project"}, {"formula": "CaGeO3", "space_group": "I4_1/a", "share_of_atoms": 0.25, "formation_energy_eV_per_atom": -2.624, "structure_is_from": "the Materials Project"}], "energy_above_that_mixture_meV_per_atom": 6}, "structure": {"cell": {"a": 10.123, "b": 8.917, "c": 5.414, "beta": 105.36}, "sites": [["Ca", "4e", 0, 0.1973, 0.25], ["Ni", "4e", 0, 0.5877, 0.25], ["Ge", "8f", 0.2152, 0.0987, 0.7763], ["O", "8f", 0.108, 0.4098, 0.1328], ["O", "8f", 0.1371, 0.2645, 0.6587], ["O", "8f", 0.1402, 0.0299, 0.0183]], "relaxed_in": "r²SCAN+U (U = 2.4 eV on Ni)", "before_relaxation": {"source": "a calculated one from the Materials Project", "space_group": "C2/c", "cell": {"a": 10.231, "b": 9.056, "c": 5.478, "beta": 105.53}, "sites": [["Ca", "4e", 0, 0.1983, 0.25], ["Ni", "4e", 0, 0.5893, 0.25], ["Ge", "8f", 0.2153, 0.0986, 0.7803], ["O", "8f", 0.1074, 0.41, 0.1325], ["O", "8f", 0.136, 0.2624, 0.66], ["O", "8f", 0.1403, 0.031, 0.0231]]}}, "notes_on_the_results": {"notes": ["Through its 8 O, Ca shares edges with 2 Ca, 3 Ni and 4 Ge, and corners with 4 Ge. Through its 6 O, Ni shares edges with 3 Ca and 2 Ni, and corners with 6 Ge. Through its 4 O, Ge shares edges with 2 Ca, and corners with 2 Ca, 3 Ni and 2 Ge (Ge–O–Ge 128°).", "The CaGe₂O₅ in the mixture lies 2 meV per atom below a measured form, which is in space group P-1 (COD 8103645).", "Another structure of this formula, one from the Materials Project in space group P2_1/c, lies 16 meV per atom above the crystal.", "Occupations of the d shells' natural orbitals, out of 1 for each spin, with U = 2.4 eV on Ni: Ni, majority 1.00 × 3, 0.99 × 2 and minority 1.00 × 3, 0.13, 0.12."]}, "run_times": {"relaxation_and_ground_state": ["The learned potential PET-OMat, first guess at the structure, which DFT may not use (20 atoms): 8 s on 4 vCPUs (AMD EPYC).", "r²SCAN+U single point, 5 runs (20 atoms): from 16 s (48 k-points, light settings) to 22 s (48 k-points, spin-polarised, light settings) on 4 vCPUs (AMD EPYC), summing to 92 s.", "r²SCAN+U single point, 12 runs (spin-polarised): from 9 s (20 atoms, 60 k-points, light settings) to 39 s (40 atoms, 90 k-points) on 16 vCPUs, summing to 3.9 min.", "r²SCAN+U relaxation (20 atoms, 48 k-points, spin-polarised, 5 steps): 16 s on 16 vCPUs (AMD EPYC).", "r²SCAN+U single point with band energies, 2 runs (40 atoms, 90 k-points, spin-polarised): 34 s (bands at 10 k-points) and 68 s (bands at 59 k-points) on 16 vCPUs (AMD EPYC).", "Together these used 1.7 vCPU-hours."]}}